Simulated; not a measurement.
{"material": "amorphous Sc₀.₉Al₀.₁O₁.₅ on Si", "family": "amorphous insulators on silicon, germanium and other cubic channels", "design": {"channel": "Si", "host": "Sc", "guest": "Al", "share": 0.1, "nitrogen": 0}, "what": "one periodic stack of amorphous Sc₀.₉Al₀.₁O₁.₅ and Si(001), with two interfaces", "formula": "Al5Sc43O88Si88", "method": "A stack is periodic, with two abrupt interfaces on Si(001), and has no native oxide, interlayer, hydrogen or fixed charge. The insulator has just enough extra anions to take the electrons of the faces' cut bonds. The insulator was melted and quenched between the faces by the learned potential PET-MAD, with every mass set to 25 u, under restraints that keep the channel whole, its back bonds free of anions, the anions apart and the film unpolarised. Then r²SCAN relaxed it for up to about eight steps at one k-point, with the channel's inner planes held, and lined up the two sides by the potentials at their atoms. The insulator's edges are medians over 6 cells of the glass alone, which PET-MAD quenched and r²SCAN relaxed. They are from PBE0 with 1/ε∞ of exact exchange, in one snapshot of PET-MAD's zero-point and 300 K vibrations. The channel's edges are HSE06's at r²SCAN's lattice, with the valence edge raised as spin–orbit coupling raises r²SCAN's. The code is our DFT code, but for the channel's lattice and spin–orbit shift and the glass's ε∞, which are VASP's.", "check_against_measurements": {"summary": "This method failed its check, against internal photoemission from one group on 12 channels and photoemission from seven groups on silicon. Between channels, a change in the insulator's conduction edge over the channel's valence edge was 0.68 eV off (root mean square), where 0.5 was allowed and predicting no change gives 0.70. A change of insulator was 0.69 eV off for electrons, against 0.64, and 0.87 for holes, against 0.92. Without silica, both were about twice as far off as predicting no change. Against internal photoemission, the conduction edges of insulators other than silica lay 0.5 eV too low on silicon, on average, and 0.5 eV too high on germanium. Barriers for holes were 0.7 eV too high on average, and Al₂O₃'s and HfO₂'s on silicon 0.9 to 2.3 eV too high. Nine of the alloy channels weren't compared, SiGe among them. The channel's gap, which the barrier for electrons subtracts, is unchecked, as are the density, the permittivity and the bonds.", "properties": {}}, "caveats": ["The potential feels no long-range field, and it sets where the ions near the interface end up, and so the interface's dipole. Melting eight pairs again in r²SCAN moved their mean barriers by up to 0.7 eV, and the standard errors leave that out.", "A stack has a gap if r²SCAN gives it over 0.3 eV at its one k-point. The others are averaged in, and the mean is unsound if they are the majority.", "By our own rule, a cell is partly crystallised if its cations' strongest Bragg peak is over half a perfect crystal's. Glassy ones have 0.15 to 0.4 of it, and some lie between.", "The hybrid's gaps of these glasses can miss those of real films by about 2 eV either way. Silica's is 9.9 eV against a measured 8.9 (Afanas'ev and Stesmans, 2000)."], "against_photoemission": "This very pair wasn't compared. In the check's Sc₂O₃ on Si, the insulator's conduction edge over the channel's valence edge is 0.33 eV below one group's measured value, and the barrier for holes is 0.51 eV above what follows from that group's gap of the insulator. This design may miss by another amount.", "this_stack": {"electron_barrier_ev": 1.559, "hole_barrier_ev": 3.285, "r2scan_gap_at_one_k_point_ev": 1.166}, "mean_of_all_stacks": {"electron_barrier_ev": 1.549, "hole_barrier_ev": 3.294, "percent_with_a_gap": 100.0}, "partly_crystallised": false, "strongest_bragg_peak_of_the_cations": 0.355, "mean_atom_of_the_channel_faces": {"bonds_to_insulator_anions": 2.0, "bonds_to_insulator_cations": 0.0, "bonds_along_the_face": 0.0, "share_with_under_four_bonds": 0.0}, "largest_force_left_ev_angstrom": 0.094, "quench_ps": 13.8, "structure_from_learned_potential": {"lattice_angstrom": [[10.88, 0.0, 0.0], [0.0, 10.88, 0.0], [0.0, 0.0, 30.776]], "sites_fractional": [["Si", 0.9931, 0.9752, 0.4436], ["Si", 0.2609, 0.274, 0.4489], ["Si", 0.9781, 0.4827, 0.4531], ["Si", 0.2676, 0.7761, 0.4401], ["Si", 0.4749, 0.9802, 0.438], ["Si", 0.7671, 0.2772, 0.4402], ["Si", 0.4765, 0.4764, 0.4475], ["Si", 0.7701, 0.7753, 0.4391], ["Si", 0.1236, 0.3833, 0.4035], ["Si", 0.3651, 0.1308, 0.3999], ["Si", 0.1269, 0.8765, 0.3947], ["Si", 0.3741, 0.6218, 0.4015], ["Si", 0.6193, 0.379, 0.3984], ["Si", 0.8792, 0.1247, 0.402], ["Si", 0.6237, 0.8769, 0.3959], ["Si", 0.8791, 0.6229, 0.4016], ["Si", 0.0036, 0.2523, 0.3567], ["Si", 0.2499, 0.0053, 0.3528], ["Si", 0.9991, 0.7465, 0.354], ["Si", 0.2477, 0.5011, 0.3556], ["Si", 0.4979, 0.2484, 0.3547], ["Si", 0.753, 0.0039, 0.3544], ["Si", 0.499, 0.7451, 0.3544], ["Si", 0.7498, 0.503, 0.3551], ["Si", 0.125, 0.125, 0.3093], ["Si", 0.375, 0.375, 0.3093], ["Si", 0.125, 0.625, 0.3093], ["Si", 0.375, 0.875, 0.3093], ["Si", 0.625, 0.125, 0.3093], ["Si", 0.875, 0.375, 0.3093], ["Si", 0.625, 0.625, 0.3093], ["Si", 0.875, 0.875, 0.3093], ["Si", 0.0, 0.0, 0.2651], ["Si", 0.25, 0.25, 0.2651], ["Si", 0.0, 0.5, 0.2651], ["Si", 0.25, 0.75, 0.2651], ["Si", 0.5, 0.0, 0.2651], ["Si", 0.75, 0.25, 0.2651], ["Si", 0.5, 0.5, 0.2651], ["Si", 0.75, 0.75, 0.2651], ["Si", 0.125, 0.375, 0.2209], ["Si", 0.375, 0.125, 0.2209], ["Si", 0.125, 0.875, 0.2209], ["Si", 0.375, 0.625, 0.2209], ["Si", 0.625, 0.375, 0.2209], ["Si", 0.875, 0.125, 0.2209], ["Si", 0.625, 0.875, 0.2209], ["Si", 0.875, 0.625, 0.2209], ["Si", 0.0, 0.25, 0.1768], ["Si", 0.25, 0.0, 0.1768], ["Si", 0.0, 0.75, 0.1768], ["Si", 0.25, 0.5, 0.1768], ["Si", 0.5, 0.25, 0.1768], ["Si", 0.75, 0.0, 0.1768], ["Si", 0.5, 0.75, 0.1768], ["Si", 0.75, 0.5, 0.1768], ["Si", 0.125, 0.125, 0.1326], ["Si", 0.375, 0.375, 0.1326], ["Si", 0.125, 0.625, 0.1326], ["Si", 0.375, 0.875, 0.1326], ["Si", 0.625, 0.125, 0.1326], ["Si", 0.875, 0.375, 0.1326], ["Si", 0.625, 0.625, 0.1326], ["Si", 0.875, 0.875, 0.1326], ["Si", 0.0027, 0.9966, 0.0885], ["Si", 0.2541, 0.2481, 0.0884], ["Si", 0.006, 0.4964, 0.0866], ["Si", 0.2547, 0.7454, 0.0861], ["Si", 0.501, 0.9979, 0.0866], ["Si", 0.7519, 0.2489, 0.0877], ["Si", 0.5044, 0.4955, 0.0883], ["Si", 0.7538, 0.7469, 0.0877], ["Si", 0.1348, 0.3703, 0.0423], ["Si", 0.3771, 0.1255, 0.0423], ["Si", 0.1273, 0.8719, 0.0429], ["Si", 0.3846, 0.6167, 0.0421], ["Si", 0.6295, 0.3722, 0.0422], ["Si", 0.882, 0.1273, 0.0447], ["Si", 0.6257, 0.8692, 0.0428], ["Si", 0.8844, 0.6241, 0.0424], ["Si", 0.0285, 0.2259, 0.9989], ["Si", 0.2323, 0.0162, 0.9998], ["Si", 0.9831, 0.772, 0.996], ["Si", 0.2763, 0.4768, 0.9967], ["Si", 0.4857, 0.2675, 0.9972], ["Si", 0.7678, 0.9879, 0.0032], ["Si", 0.5335, 0.7149, 0.9976], ["Si", 0.748, 0.5099, 0.9995], ["O", 0.6253, 0.6847, 0.7483], ["O", 0.2922, 0.9537, 0.958], ["Sc", 0.8023, 0.7261, 0.7457], ["Sc", 0.9683, 0.0049, 0.7527], ["O", 0.7787, 0.2395, 0.8765], ["O", 0.0119, 0.7905, 0.5498], ["O", 0.5883, 0.177, 0.5579], ["O", 0.8737, 0.3741, 0.453], ["Sc", 0.6573, 0.9872, 0.59], ["O", 0.7544, 0.7509, 0.8989], ["O", 0.5875, 0.5614, 0.6683], ["Sc", 0.19, 0.5347, 0.7616], ["O", 0.516, 0.227, 0.859], ["O", 0.9281, 0.5927, 0.72], ["O", 0.1431, 0.9322, 0.7234], ["O", 0.8132, 0.5801, 0.624], ["O", 0.8439, 0.1125, 0.7872], ["O", 0.0497, 0.1097, 0.6083], ["O", 0.9714, 0.3518, 0.6691], ["Sc", 0.912, 0.4111, 0.7303], ["Sc", 0.9418, 0.5677, 0.821], ["O", 0.9947, 0.988, 0.8882], ["Sc", 0.1147, 0.0427, 0.6673], ["O", 0.2852, 0.6713, 0.8745], ["Sc", 0.4282, 0.0291, 0.8349], ["O", 0.3419, 0.663, 0.7828], ["O", 0.8088, 0.4849, 0.864], ["Sc", 0.8713, 0.8851, 0.9197], ["O", 0.2718, 0.927, 0.8655], ["O", 0.2346, 0.8859, 0.5608], ["O", 0.5045, 0.9803, 0.8911], ["O", 0.7362, 0.026, 0.9533], ["Sc", 0.4391, 0.5419, 0.6281], ["Sc", 0.6133, 0.5007, 0.7396], ["O", 0.9748, 0.2861, 0.9558], ["O", 0.2991, 0.4179, 0.8776], ["O", 0.0004, 0.7527, 0.9448], ["O", 0.7799, 0.4557, 0.7759], ["O", 0.0859, 0.0328, 0.8022], ["O", 0.2916, 0.1481, 0.5779], ["O", 0.8116, 0.3308, 0.5927], ["O", 0.6441, 0.6147, 0.9824], ["O", 0.2835, 0.1671, 0.8275], ["O", 0.0645, 0.3474, 0.58], ["Sc", 0.5845, 0.2315, 0.7146], ["Sc", 0.7028, 0.579, 0.9089], ["O", 0.0563, 0.9887, 0.4924], ["O", 0.3214, 0.3746, 0.6334], ["Sc", 0.1303, 0.42, 0.6395], ["O", 0.2995, 0.6749, 0.6364], ["O", 0.5443, 0.4532, 0.8049], ["Al", 0.3177, 0.992, 0.5911], ["O", 0.8092, 0.912, 0.7483], ["Sc", 0.6712, 0.7152, 0.6321], ["Sc", 0.6392, 0.1061, 0.9033], ["Sc", 0.7749, 0.9627, 0.6811], ["O", 0.1889, 0.172, 0.7049], ["Sc", 0.2551, 0.8072, 0.684], ["Sc", 0.4812, 0.7979, 0.7689], ["O", 0.9383, 0.0674, 0.6909], ["Sc", 0.4524, 0.3447, 0.9049], ["O", 0.0965, 0.6685, 0.8008], ["Sc", 0.3787, 0.8576, 0.9144], ["O", 0.3768, 0.8745, 0.4534], ["O", 0.036, 0.2316, 0.8641], ["O", 0.5317, 0.7318, 0.8366], ["O", 0.766, 0.0812, 0.629], ["Sc", 0.4343, 0.2916, 0.7951], ["Sc", 0.9079, 0.2036, 0.6316], ["Sc", 0.1574, 0.3449, 0.8349], ["Sc", 0.6311, 0.6361, 0.5322], ["O", 0.3827, 0.373, 0.9775], ["O", 0.0572, 0.573, 0.6106], ["Al", 0.6455, 0.1085, 0.5099], ["O", 0.4744, 0.381, 0.7269], ["O", 0.1964, 0.4614, 0.7021], ["Sc", 0.89, 0.107, 0.85], ["Sc", 0.8435, 0.8491, 0.5288], ["O", 0.4208, 0.8461, 0.7083], ["Sc", 0.4391, 0.5784, 0.8398], ["O", 0.7568, 0.5103, 0.5395], ["O", 0.8735, 0.8819, 0.9911], ["O", 0.7579, 0.9851, 0.8686], ["O", 0.5371, 0.6466, 0.5883], ["O", 0.7245, 0.743, 0.4885], ["O", 0.192, 0.7498, 0.4842], ["Sc", 0.2318, 0.7782, 0.8207], ["Sc", 0.4794, 0.9875, 0.671], ["O", 0.7082, 0.2436, 0.4883], ["Sc", 0.6756, 0.3471, 0.549], ["O", 0.3999, 0.1634, 0.7491], ["O", 0.4744, 0.0082, 0.6014], ["Sc", 0.1317, 0.1985, 0.5534], ["O", 0.8294, 0.718, 0.8103], ["O", 0.2829, 0.4014, 0.7896], ["O", 0.0359, 0.4271, 0.7846], ["O", 0.7976, 0.4677, 0.9514], ["O", 0.2152, 0.5385, 0.9546], ["O", 0.7217, 0.3575, 0.6993], ["Sc", 0.9469, 0.6622, 0.6596], ["Al", 0.2046, 0.5435, 0.8983], ["Sc", 0.7113, 0.4351, 0.6402], ["O", 0.5436, 0.4961, 0.8924], ["O", 0.3754, 0.3695, 0.4602], ["O", 0.8144, 0.7773, 0.6769], ["O", 0.0636, 0.4874, 0.8741], ["O", 0.4652, 0.1844, 0.665], ["O", 0.7265, 0.8018, 0.5751], ["Al", 0.128, 0.8608, 0.5182], ["O", 0.637, 0.0516, 0.7153], ["Sc", 0.917, 0.3618, 0.9025], ["O", 0.1942, 0.2286, 0.4925], ["Sc", 0.2442, 0.0638, 0.7605], ["Sc", 0.1471, 0.0615, 0.8628], ["Sc", 0.6946, 0.8216, 0.8414], ["Sc", 0.1532, 0.7309, 0.5975], ["Sc", 0.6975, 0.3585, 0.8255], ["O", 0.8804, 0.8745, 0.4561], ["O", 0.5909, 0.9521, 0.7994], ["O", 0.5352, 0.5274, 0.4921], ["O", 0.0813, 0.7962, 0.6504], ["Sc", 0.3204, 0.3039, 0.6993], ["O", 0.6225, 0.89, 0.6487], ["O", 0.5603, 0.3896, 0.6007], ["O", 0.1288, 0.1189, 0.9848], ["Sc", 0.4477, 0.23, 0.6026], ["O", 0.7555, 0.0094, 0.5314], ["O", 0.2826, 0.96, 0.6471], ["O", 0.5399, 0.2231, 0.9499], ["Al", 0.6923, 0.0561, 0.7717], ["O", 0.628, 0.2172, 0.7804], ["O", 0.4793, 0.7528, 0.9516], ["O", 0.3412, 0.9185, 0.7888], ["O", 0.5347, 0.0368, 0.481], ["Sc", 0.9343, 0.4842, 0.5647], ["O", 0.0016, 0.5134, 0.5034]]}, "structure_after_r2scan": {"lattice_angstrom": [[10.88, 0.0, 0.0], [0.0, 10.88, 0.0], [0.0, 0.0, 30.776]], "sites_fractional": [["Si", 0.9902, 0.9762, 0.4429], ["Si", 0.258, 0.2723, 0.4476], ["Si", 0.9753, 0.4835, 0.4519], ["Si", 0.2656, 0.7765, 0.4399], ["Si", 0.4733, 0.9799, 0.4375], ["Si", 0.7658, 0.2777, 0.4389], ["Si", 0.4774, 0.4692, 0.4482], ["Si", 0.7669, 0.7777, 0.4375], ["Si", 0.1223, 0.3847, 0.4034], ["Si", 0.3634, 0.1297, 0.3999], ["Si", 0.1256, 0.8768, 0.3945], ["Si", 0.3748, 0.6201, 0.4033], ["Si", 0.6181, 0.378, 0.3977], ["Si", 0.878, 0.1252, 0.4016], ["Si", 0.6213, 0.8787, 0.395], ["Si", 0.8767, 0.6238, 0.4017], ["Si", 0.0034, 0.2531, 0.3563], ["Si", 0.2494, 0.0045, 0.3524], ["Si", 0.9982, 0.7464, 0.3538], ["Si", 0.2487, 0.5013, 0.3557], ["Si", 0.4964, 0.2472, 0.3543], ["Si", 0.7529, 0.0037, 0.3538], ["Si", 0.4976, 0.7437, 0.3545], ["Si", 0.7494, 0.5026, 0.3547], ["Si", 0.125, 0.125, 0.3093], ["Si", 0.375, 0.375, 0.3093], ["Si", 0.125, 0.625, 0.3093], ["Si", 0.375, 0.875, 0.3093], ["Si", 0.625, 0.125, 0.3093], ["Si", 0.875, 0.375, 0.3093], ["Si", 0.625, 0.625, 0.3093], ["Si", 0.875, 0.875, 0.3093], ["Si", 0.0, 0.0, 0.2651], ["Si", 0.25, 0.25, 0.2651], ["Si", 0.0, 0.5, 0.2651], ["Si", 0.25, 0.75, 0.2651], ["Si", 0.5, 0.0, 0.2651], ["Si", 0.75, 0.25, 0.2651], ["Si", 0.5, 0.5, 0.2651], ["Si", 0.75, 0.75, 0.2651], ["Si", 0.125, 0.375, 0.2209], ["Si", 0.375, 0.125, 0.2209], ["Si", 0.125, 0.875, 0.2209], ["Si", 0.375, 0.625, 0.2209], ["Si", 0.625, 0.375, 0.2209], ["Si", 0.875, 0.125, 0.2209], ["Si", 0.625, 0.875, 0.2209], ["Si", 0.875, 0.625, 0.2209], ["Si", 0.0, 0.25, 0.1768], ["Si", 0.25, 0.0, 0.1768], ["Si", 0.0, 0.75, 0.1768], ["Si", 0.25, 0.5, 0.1768], ["Si", 0.5, 0.25, 0.1768], ["Si", 0.75, 0.0, 0.1768], ["Si", 0.5, 0.75, 0.1768], ["Si", 0.75, 0.5, 0.1768], ["Si", 0.125, 0.125, 0.1326], ["Si", 0.375, 0.375, 0.1326], ["Si", 0.125, 0.625, 0.1326], ["Si", 0.375, 0.875, 0.1326], ["Si", 0.625, 0.125, 0.1326], ["Si", 0.875, 0.375, 0.1326], ["Si", 0.625, 0.625, 0.1326], ["Si", 0.875, 0.875, 0.1326], ["Si", 0.001, 0.9972, 0.0881], ["Si", 0.2525, 0.2495, 0.0885], ["Si", 0.0039, 0.4984, 0.0867], ["Si", 0.2525, 0.7473, 0.0861], ["Si", 0.4997, 0.9986, 0.0868], ["Si", 0.7505, 0.2498, 0.0878], ["Si", 0.5023, 0.497, 0.0881], ["Si", 0.7519, 0.7486, 0.0873], ["Si", 0.1308, 0.3718, 0.0425], ["Si", 0.3749, 0.1259, 0.0424], ["Si", 0.1247, 0.8723, 0.0419], ["Si", 0.3804, 0.618, 0.0418], ["Si", 0.6268, 0.3727, 0.0421], ["Si", 0.8784, 0.1281, 0.0443], ["Si", 0.6222, 0.8703, 0.0421], ["Si", 0.8818, 0.6254, 0.0417], ["Si", 0.0242, 0.2281, 0.9993], ["Si", 0.228, 0.0207, 0.0002], ["Si", 0.9788, 0.7734, 0.9953], ["Si", 0.2722, 0.477, 0.9971], ["Si", 0.4819, 0.2684, 0.9978], ["Si", 0.7646, 0.9887, 0.0029], ["Si", 0.528, 0.7165, 0.9973], ["Si", 0.7428, 0.5118, 0.9997], ["O", 0.6131, 0.683, 0.7463], ["O", 0.2873, 0.9637, 0.957], ["Sc", 0.7895, 0.7257, 0.7436], ["Sc", 0.9575, 0.002, 0.7518], ["O", 0.7705, 0.2383, 0.8763], ["O", 0.003, 0.7905, 0.5485], ["O", 0.5784, 0.1846, 0.5558], ["O", 0.8716, 0.3742, 0.4526], ["Sc", 0.6491, 0.99, 0.5885], ["O", 0.7456, 0.7502, 0.8975], ["O", 0.5733, 0.5629, 0.6661], ["Sc", 0.1772, 0.5301, 0.761], ["O", 0.5135, 0.2393, 0.8586], ["O", 0.9122, 0.5896, 0.7183], ["O", 0.1337, 0.9289, 0.7218], ["O", 0.7998, 0.58, 0.6234], ["O", 0.833, 0.1101, 0.786], ["O", 0.039, 0.1006, 0.6053], ["O", 0.9564, 0.3477, 0.6673], ["Sc", 0.8969, 0.4084, 0.7294], ["Sc", 0.9251, 0.5636, 0.8196], ["O", 0.9859, 0.9843, 0.8854], ["Sc", 0.1009, 0.0388, 0.6653], ["O", 0.273, 0.6621, 0.8721], ["Sc", 0.4172, 0.0214, 0.8331], ["O", 0.3311, 0.6601, 0.7813], ["O", 0.7965, 0.4834, 0.8638], ["Sc", 0.8634, 0.8843, 0.9189], ["O", 0.2638, 0.9215, 0.8645], ["O", 0.2259, 0.8844, 0.5607], ["O", 0.4954, 0.9848, 0.8901], ["O", 0.7315, 0.0263, 0.9527], ["Sc", 0.4279, 0.5426, 0.6258], ["Sc", 0.6008, 0.4982, 0.7398], ["O", 0.9694, 0.2873, 0.9558], ["O", 0.2864, 0.4108, 0.8779], ["O", 0.9935, 0.7537, 0.9436], ["O", 0.7683, 0.4525, 0.7763], ["O", 0.0782, 0.0355, 0.8004], ["O", 0.2799, 0.1483, 0.5768], ["O", 0.7933, 0.3361, 0.5888], ["O", 0.6389, 0.6163, 0.9817], ["O", 0.2808, 0.1606, 0.8271], ["O", 0.0422, 0.3342, 0.5807], ["Sc", 0.5726, 0.2323, 0.7143], ["Sc", 0.6928, 0.5796, 0.9094], ["O", 0.0518, 0.9909, 0.4922], ["O", 0.3074, 0.3733, 0.6319], ["Sc", 0.117, 0.4164, 0.6385], ["O", 0.2875, 0.6743, 0.6349], ["O", 0.5308, 0.4534, 0.8036], ["Al", 0.3083, 0.9927, 0.5901], ["O", 0.797, 0.911, 0.747], ["Sc", 0.659, 0.7162, 0.6309], ["Sc", 0.6324, 0.1082, 0.9035], ["Sc", 0.7667, 0.9657, 0.6796], ["O", 0.1796, 0.1679, 0.7025], ["Sc", 0.2458, 0.8072, 0.6823], ["Sc", 0.4695, 0.7954, 0.7671], ["O", 0.9297, 0.0634, 0.6908], ["Sc", 0.4427, 0.3472, 0.9059], ["O", 0.0837, 0.6648, 0.7994], ["Sc", 0.3721, 0.8637, 0.9151], ["O", 0.3754, 0.8742, 0.4535], ["O", 0.0278, 0.2276, 0.8635], ["O", 0.5198, 0.7338, 0.835], ["O", 0.7595, 0.0845, 0.6271], ["Sc", 0.4219, 0.2889, 0.7952], ["Sc", 0.9008, 0.2109, 0.6241], ["Sc", 0.1434, 0.3452, 0.835], ["Sc", 0.6228, 0.6445, 0.5311], ["O", 0.3786, 0.374, 0.9778], ["O", 0.0456, 0.5695, 0.6091], ["Al", 0.6409, 0.1137, 0.5092], ["O", 0.4608, 0.3804, 0.7261], ["O", 0.1819, 0.457, 0.7012], ["Sc", 0.8808, 0.1059, 0.8489], ["Sc", 0.8353, 0.8516, 0.5275], ["O", 0.4109, 0.8483, 0.7068], ["Sc", 0.4296, 0.5797, 0.8394], ["O", 0.7494, 0.5208, 0.5393], ["O", 0.8701, 0.8836, 0.9901], ["O", 0.7481, 0.9847, 0.8675], ["O", 0.5258, 0.6507, 0.5868], ["O", 0.7166, 0.7469, 0.4868], ["O", 0.1882, 0.7509, 0.4838], ["Sc", 0.2207, 0.7717, 0.82], ["Sc", 0.4699, 0.9897, 0.6696], ["O", 0.7033, 0.2474, 0.4869], ["Sc", 0.6537, 0.3618, 0.5433], ["O", 0.3893, 0.1624, 0.7478], ["O", 0.465, 0.0132, 0.6001], ["Sc", 0.1203, 0.1905, 0.5506], ["O", 0.8161, 0.7158, 0.8083], ["O", 0.2694, 0.3972, 0.7894], ["O", 0.022, 0.4249, 0.7837], ["O", 0.79, 0.468, 0.9511], ["O", 0.2095, 0.5362, 0.9545], ["O", 0.7073, 0.3626, 0.6988], ["Sc", 0.9343, 0.6611, 0.6583], ["Al", 0.1941, 0.538, 0.8984], ["Sc", 0.6965, 0.4349, 0.6381], ["O", 0.5338, 0.4984, 0.8915], ["O", 0.3744, 0.3641, 0.4604], ["O", 0.8046, 0.7793, 0.675], ["O", 0.0523, 0.4843, 0.8737], ["O", 0.4566, 0.1869, 0.6635], ["O", 0.7154, 0.8022, 0.5732], ["Al", 0.121, 0.8604, 0.5175], ["O", 0.6279, 0.0535, 0.7139], ["Sc", 0.9063, 0.3617, 0.9032], ["O", 0.1881, 0.2289, 0.4912], ["Sc", 0.2338, 0.0598, 0.7586], ["Sc", 0.1392, 0.0591, 0.8618], ["Sc", 0.685, 0.8214, 0.8405], ["Sc", 0.1418, 0.7291, 0.5962], ["Sc", 0.6803, 0.3562, 0.8272], ["O", 0.8776, 0.8753, 0.4557], ["O", 0.58, 0.9504, 0.7976], ["O", 0.5383, 0.5076, 0.4952], ["O", 0.0711, 0.7948, 0.6493], ["Sc", 0.3088, 0.3019, 0.6977], ["O", 0.6135, 0.8929, 0.6469], ["O", 0.5438, 0.3952, 0.5979], ["O", 0.125, 0.1225, 0.9846], ["Sc", 0.4369, 0.2315, 0.6007], ["O", 0.7507, 0.0145, 0.5313], ["O", 0.2739, 0.9605, 0.646], ["O", 0.5335, 0.2241, 0.9497], ["Al", 0.6814, 0.0555, 0.7705], ["O", 0.6165, 0.2161, 0.7797], ["O", 0.4725, 0.7543, 0.9511], ["O", 0.3292, 0.9141, 0.7873], ["O", 0.5337, 0.0361, 0.4806], ["Sc", 0.922, 0.4825, 0.5629], ["O", 0.9976, 0.5123, 0.503]]}, "definitions": "The barrier for holes is the channel's valence edge less the insulator's, and that for electrons is the insulator's conduction edge less the channel's. By our own rule, the glass's valence edge passes over one filled level for every 20 anions, which in oxides usually puts it 0.2 to 0.7 eV under the highest, and with nitrogen can put it further. Its conduction edge passes over up to as many empty levels that are spread over fewer than ten atoms.", "run_times": ["r²SCAN and HSE06 on the channel's crystal in our DFT code (8 atoms): 26 s on 16 vCPUs (Intel Xeon).", "melt, quench and vibrations of the glass with PET-MAD, 6 runs (105 atoms): 1,690 to 1,758 s each on 4 vCPUs (AMD EPYC).", "r²SCAN relaxation of the glass in our DFT code, 6 runs (105 atoms): 90 to 302 s each on 16 vCPUs (AMD EPYC, Intel Xeon).", "levels of the glass in our DFT code, once with HSE06 and twice with dielectric-dependent PBE0, 6 runs (105 atoms): 228 to 776 s each on 16 vCPUs (AMD EPYC, Intel Xeon).", "melt and quench of the insulator on the channel with PET-MAD, 10 runs (224 atoms): 594 to 1,615 s each on 16 vCPUs (AMD EPYC, Intel Xeon).", "r²SCAN relaxation of the stack in our DFT code, 10 runs (224 atoms): 100 to 568 s each on 16 vCPUs (AMD EPYC, Intel Xeon)."]}